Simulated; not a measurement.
{"formula": "K2MnInCl6", "space_group": "P-1", "property": "electric field gradients and quadrupole couplings", "method": {"name": "r²SCAN+U+rVV10 (U = 1.7 eV on Mn)", "program": "dft", "known_error": "In our tests on 74 crystals, none a known magnet or with a U, 83 quadrupole couplings lay typically 10% from the measured ones, but small ones can be far off, and in four salts with nearly degenerate d orbitals Fe's Mössbauer splittings were mostly 1.6 to 3 times too large."}, "notes": ["The gradients are for atoms at rest. Vzz is the tensor's principal value of largest size. A coupling is the size of eQVzz/h, for the isotope's tabulated quadrupole moment Q (Stone, IAEA, INDC(NDS)-0833, 2021). A site's number counts its element's sites in the structure's order.", "Spin–orbit coupling is left out, which can move the gradients at and beside In. In our tests it moved some heavy elements' by next to nothing, and Bi's in Bi₂Se₃ by over half.", "The gradients are those of the magnetic state, whose order, uneven filling of the orbitals or slight distortion can give a site a gradient or an asymmetry that the structure's symmetry forbids. Where it makes a site's atoms differ, the largest is given. An NQR line leaves out the hyperfine field of that order, which would split it.", "The remaining notes are on the crystal's structure and ground state.", "In our tests on five chlorides and bromides, the gap in r²SCAN with a U was up to 1.5 eV too narrow.", "r²SCAN+U+rVV10 can choose the wrong magnetic order, or give one to a crystal that really has none."], "caution": "Some of these results are doubtful; see the notes after them.", "values": {"sites": {"K1": {"Vzz_1e21_V_per_m2": -1.01, "asymmetry": 0.54, "isotope": "39K", "quadrupole_coupling_size_MHz": 1.47, "highest_NQR_line_MHz": 0.768}, "K2": {"Vzz_1e21_V_per_m2": 1.23, "asymmetry": 0.39, "isotope": "39K", "quadrupole_coupling_size_MHz": 1.79, "highest_NQR_line_MHz": 0.917}, "Mn": {"Vzz_1e21_V_per_m2": -2.4, "asymmetry": 1.0, "isotope": "55Mn", "quadrupole_coupling_size_MHz": 19.2, "highest_NQR_line_MHz": 5.07}, "In1": {"Vzz_1e21_V_per_m2": -5.91, "asymmetry": 0.71, "isotope": "115In", "quadrupole_coupling_size_MHz": 110, "highest_NQR_line_MHz": 17.6}, "In2": {"Vzz_1e21_V_per_m2": -3.49, "asymmetry": 0.96, "isotope": "115In", "quadrupole_coupling_size_MHz": 65.1, "highest_NQR_line_MHz": 10.0}, "Cl1": {"Vzz_1e21_V_per_m2": 7.29, "asymmetry": 0.19, "Vzz_axis": "towards a neighbouring Mn", "isotope": "35Cl", "quadrupole_coupling_size_MHz": 14.4, "highest_NQR_line_MHz": 7.25}, "Cl2": {"Vzz_1e21_V_per_m2": 13.2, "asymmetry": 0.11, "Vzz_axis": "towards a neighbouring In", "isotope": "35Cl", "quadrupole_coupling_size_MHz": 26.1, "highest_NQR_line_MHz": 13.1}, "Cl3": {"Vzz_1e21_V_per_m2": 13.0, "asymmetry": 0.07, "Vzz_axis": "towards a neighbouring In", "isotope": "35Cl", "quadrupole_coupling_size_MHz": 25.6, "highest_NQR_line_MHz": 12.8}, "Cl4": {"Vzz_1e21_V_per_m2": 6.36, "asymmetry": 0.23, "Vzz_axis": "towards a neighbouring Mn", "isotope": "35Cl", "quadrupole_coupling_size_MHz": 12.6, "highest_NQR_line_MHz": 6.34}, "Cl5": {"Vzz_1e21_V_per_m2": 14.3, "asymmetry": 0.1, "Vzz_axis": "towards a neighbouring In", "isotope": "35Cl", "quadrupole_coupling_size_MHz": 28.3, "highest_NQR_line_MHz": 14.2}, "Cl6": {"Vzz_1e21_V_per_m2": 6.27, "asymmetry": 0.03, "Vzz_axis": "towards a neighbouring Mn", "isotope": "35Cl", "quadrupole_coupling_size_MHz": 12.4, "highest_NQR_line_MHz": 6.2}}}, "structure": {"cell": {"a": 6.83, "b": 7.071, "c": 13.01, "alpha": 75.59, "beta": 78.4, "gamma": 64.16}, "sites": [["K", "2i", 0.0901, 0.1451, 0.6321], ["K", "2i", 0.3648, 0.3616, 0.871], ["Mn", "2i", 0.2661, 0.2486, 0.2474], ["In", "1a", 0, 0, 0], ["In", "1h", 0.5, 0.5, 0.5], ["Cl", "2i", 0.0207, 0.6373, 0.6083], ["Cl", "2i", 0.0609, 0.2286, 0.1072], ["Cl", "2i", 0.1031, 0.6783, 0.1515], ["Cl", "2i", 0.3888, 0.8706, 0.3183], ["Cl", "2i", 0.3911, 0.8715, 0.9265], ["Cl", "2i", 0.4586, 0.7001, 0.6894]], "relaxed_in": "r²SCAN+U+rVV10 (U = 1.7 eV on Mn)", "starting_structure": "a calculated one from the Alexandria database"}, "ground_state": {"method": "r²SCAN+U+rVV10", "program": "dft", "energy_above_hull_meV_per_atom": 66, "magnetic_order": "antiferromagnetic", "kind_of_order_is_decided_in_this_method": false}, "notes_on_the_results": {"notes": ["By Löwdin's projections, Cl2's p orbital along the axis of Vzz holds 1.72 electrons, and the two across it 1.94 each on average; Cl3's p orbital along the axis of Vzz holds 1.72 electrons, and the two across it 1.94 each on average; Cl5's p orbital along the axis of Vzz holds 1.69 electrons, and the two across it 1.94 each on average. These counts move charge from anions to cations, so they compare only between sites with like neighbours, and to about 0.03 electron. In our tests such counts followed large changes of a gradient, but not always those of about 10%.", "Where the asymmetry is near 1, Vzz's sign and axis say little.", "The remaining notes are on the crystal's structure and ground state.", "The crystal's relaxation began in space group R-3 with 10 atoms in the primitive cell, and didn't keep that symmetry.", "Against the structure on which the magnetic orders were first compared, the lowest one's relaxation strains the crystal by up to 6.6% and shifts atoms by up to 0.83 Å."]}, "run_times": {"this_property": ["r²SCAN+U+rVV10 single point with electric field gradients (40 atoms, 128 k-points, spin-polarised): 3.2 min on 32 vCPUs (Intel Xeon).", "r²SCAN+U+rVV10 single point (40 atoms, 128 k-points, spin-polarised): 4.5 min on 32 vCPUs (Intel Xeon).", "Together these used 4.1 vCPU-hours."]}}